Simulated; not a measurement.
{"formula": "Cs2KRuF6", "space_group": "Fm-3m", "property": "Bader charges", "method": {"name": "r²SCAN, with Bader's analysis of the density", "program": "our DFT code", "known_error": "In our tests on over 100 crystals, our DFT code's and VASP's mean charges of an element differed by 0.01 e in the median, and by about 0.3 e at most, in perchlorates, where our DFT code's match a calculation with all the electrons."}, "notes": ["A Bader charge is not an oxidation state: in a salt it's usually smaller, and in an alloy it also counts how the atoms share the space.", "Our own script averages the atoms' charges, and gives any maximum of the density on a bond between two like atoms of a non-metal or metalloid to those atoms.", "The remaining notes are on the crystal's structure and ground state.", "r²SCAN can choose the wrong magnetic order, or give one to a crystal that really has none."], "caution": "The crystal's structure or ground state is in some doubt; see the notes after the results.", "values": {"mean_charges_e": {"Cs": 0.92, "K": 0.89, "Ru": 1.78, "F": -0.75}, "mean_basin_volumes_Å3": {"Cs": 34.0, "K": 17.7, "Ru": 12.0, "F": 15.1}}, "structure": {"cell": {"a": 9.097}, "sites": [["Cs", "8c", 0.25, 0.25, 0.25], ["K", "4a", 0, 0, 0], ["Ru", "4b", 0.5, 0.5, 0.5], ["F", "24e", 0.2794, 0, 0]], "relaxed_in": "r²SCAN", "starting_structure": "a calculated one from the Materials Project"}, "ground_state": {"method": "r²SCAN", "program": "our DFT code", "energy_above_hull_meV_per_atom": 0, "magnetic_order": "ferromagnetic", "kind_of_order_is_decided_in_this_method": false}, "notes_on_the_results": {"notes": ["The remaining notes are on the crystal's structure and ground state.", "The magnetic order is undecided, since the lowest states are too close to rank with confidence.", "A distortion to a lower symmetry strains the crystal by up to 0.9% and shifts atoms by up to 0.02 Å, which is averaged out in the structure that is given.", "Without a U, the gap in r²SCAN of a compound with moments on an open d shell can be several times too narrow.", "The ground state leaves out spin–orbit coupling, which is strong on Ru, and can change or remove the moments, and with them the order and any gap."]}, "run_times": {"this_property": ["Our DFT code, r²SCAN single point with Bader charges (10 atoms, 200 k-points, spin-polarised): 39 s on 4 vCPUs (Intel Xeon)."]}}